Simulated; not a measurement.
{"formula": "CaZn11Ga", "space_group": "C2/m", "property": "relaxed structure and formation energy", "method": {"name": "r²SCAN", "program": "dft", "known_error": "On alloys and other crystals with few anions or none in our tests, it missed measured formation enthalpies by 0.05 eV per atom and volumes by 1.5% on average. Its competing phases and elements may have used any of our builds. Put on one zero, their energies agreed within 0.13 meV per atom in nine of ten, but about one magnetic run in fifty ended in another state."}, "notes": ["A learned potential took the relaxation's first steps, and DFT finished it. No distortion of lower symmetry was looked for, except any that an order of spins or orbitals brings, so the crystal may be unstable against one.", "The hull is built from a list of measured and predicted phases of these elements, in the same method. Most of those were relaxed by a learned potential and then loosely by DFT, which in a few left the potential's cell as it was.", "The states at the Fermi level are averaged over about 0.1 eV.", "A label such as Zn1 counts that element's sites, in the structure's order.", "The formation energy is relative to fcc Ca, hcp Zn and α-Ga.", "Our list of phases has no other structure of this formula, so none was compared."], "structure": {"cell": {"a": 5.195, "b": 12.462, "c": 6.749, "beta": 112.45}, "sites": [["Ca", "2a", 0, 0, 0], ["Zn", "2c", 0, 0, 0.5], ["Zn", "4e", 0.25, 0.25, 0], ["Zn", "8j", 0.1126, 0.389, 0.2192], ["Zn", "8j", 0.1644, 0.1791, 0.3542], ["Ga", "2d", 0, 0.5, 0.5]], "relaxed_in": "r²SCAN", "before_relaxation": {"source": "a calculated one from the Alexandria database", "space_group": "C2/m", "cell": {"a": 5.364, "b": 12.578, "c": 6.83, "beta": 112.9}, "sites": [["Ca", "2a", 0, 0, 0], ["Zn", "2c", 0, 0, 0.5], ["Zn", "4e", 0.25, 0.25, 0], ["Zn", "8j", 0.1119, 0.3894, 0.2177], ["Zn", "8j", 0.1647, 0.1786, 0.3531], ["Ga", "2d", 0, 0.5, 0.5]]}}, "values": {"formation_energy_eV_per_atom": -0.14, "energy_above_hull_meV_per_atom": 61, "cohesive_energy_eV_per_atom": 1.76, "band_gap_eV": 0.0, "states_at_fermi_level_per_eV_per_atom": 0.2, "unenhanced_sommerfeld_coefficient_mJ_per_K2_per_mol_of_atoms": 0.47, "density_g_per_cm3": 6.82, "volume_Å3_per_atom": 15.53, "magnetic_order": "none", "dimensions_of_bonding": 3, "is_polar": false, "nearest_neighbours_Å": {"Zn–Zn": 2.54, "Zn–Ga": 2.59, "Ca–Zn": 3.14}, "neighbours": {"Ca": "18 Zn at 3.14 to 3.38 Å and 2 Ga at 3.38 Å", "Zn1": "8 Zn (4 at 2.58 and 4 at 2.71 Å), 2 Ga at 2.60 Å and 2 Ca at 3.37 Å [icosahedron]", "Zn2": "10 Zn at 2.55 to 2.74 Å and 2 Ca at 3.38 Å [icosahedron]", "Zn3": "9 Zn at 2.55 to 2.93 Å, 1 Ga at 2.59 Å and 2 Ca at 3.23 and 3.26 Å [distorted icosahedron]", "Zn4": "11 Zn at 2.54 to 3.14 Å, 1 Ga at 2.77 Å and 1 Ca at 3.14 Å", "Ga": "10 Zn (4 at 2.59, 2 at 2.60 and 4 at 2.77 Å) and 2 Ca at 3.38 Å [icosahedron]"}, "lowest_mixture_of_other_formulas": [{"formula": "Ca4Zn51", "space_group": "R-3", "share_of_atoms": 0.9, "formation_energy_eV_per_atom": -0.196, "structure_is_from": "the Materials Project"}, {"formula": "CaZnGa3", "space_group": "I-4m2", "share_of_atoms": 0.057, "formation_energy_eV_per_atom": -0.438, "structure_is_from": "Alexandria"}, {"formula": "Ga", "share_of_atoms": 0.043}], "energy_above_that_mixture_meV_per_atom": 61}, "notes_on_the_results": {"notes": ["No lower state came from starting with parallel spins."]}, "run_times": {"relaxation_and_ground_state": ["The learned potential PET-MAD, first guess at the structure, which DFT may not use (13 atoms): 8 s on 4 vCPUs (AMD EPYC).", "r²SCAN single point, 2 runs (13 atoms): 12 s (48 k-points, spin-polarised) and 12 s (192 k-points, light settings) on 4 vCPUs (AMD EPYC).", "r²SCAN single point, 3 runs (13 atoms): from 12 s to 18 s (both of those: 192 k-points, spin-polarised, light settings) on 16 vCPUs, summing to 43 s.", "r²SCAN relaxation, 2 runs (13 atoms): 16 s (240 k-points, 5 steps) and 22 s (450 k-points, 4 steps) on 16 vCPUs (AMD EPYC).", "r²SCAN single point with band energies (13 atoms, 240 k-points, bands at 338 k-points): 15 s on 16 vCPUs (AMD EPYC).", "Together these used 28 vCPU-minutes."]}}